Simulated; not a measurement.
{"formula": "CaEu2AsBr3", "space_group": "P4/mmm", "property": "magnetic ordering temperature, exchange couplings and magnons", "method": {"name": "r²SCAN+U (U = 5.4 eV on Eu) linear response, with a classical Monte Carlo", "program": "The DFT code and UppASD 6.0.2"}, "notes": ["These values belong to the calculated collinear order, which may well not be the real one, and another order would have others.", "The spins are turned slightly, with all the electrons free to relax, and the energy is mapped on E = −Σ J e·e over pairs of unit vectors, so a positive J favours parallel spins.", "The model leaves out anisotropy, which can hold a collinear order against a small gain.", "The Curie–Weiss temperature is much rougher than an ordering temperature, and can have the wrong sign where couplings compete.", "A coupling's neighbours are the number of such pairs that an atom of its first site has, on average.", "The remaining notes are on the crystal's structure and ground state.", "r²SCAN can make the volume of a compound of divalent Eu 5% too small."], "caution": "Some of these results are doubtful; see the notes after them.", "structure": {"cell": {"a": 6.041, "c": 6.001}, "sites": [["Ca", "1a", 0, 0, 0], ["Eu", "2e", 0, 0.5, 0.5], ["As", "1b", 0, 0, 0.5], ["Br", "1d", 0.5, 0.5, 0.5], ["Br", "2f", 0, 0.5, 0]], "relaxed_in": "r²SCAN+rVV10", "starting_structure": "a calculated one from the Open Quantum Materials Database"}, "values": {"curie_temperature_K": null, "mean_field_temperature_K": null, "curie_weiss_temperature_K": -13, "model_keeps_the_order": false, "magnon_bandwidth_meV": null, "mean_spins_with_what_they_induce_μB": {"Eu": 7.0}, "chief_couplings": [{"pair": "Eu–Eu", "distance_Å": 4.27, "neighbours": 4, "J_meV": 0.53}, {"pair": "Eu–Eu", "distance_Å": 6.0, "neighbours": 2, "J_meV": -0.18}, {"pair": "Eu–Eu", "distance_Å": 6.04, "neighbours": 2, "J_meV": -2.38}, {"pair": "Eu–Eu", "distance_Å": 6.04, "neighbours": 2, "J_meV": -0.09}, {"pair": "Eu–Eu", "distance_Å": 9.55, "neighbours": 8, "J_meV": -0.02}]}, "ground_state": {"method": "r²SCAN+rVV10", "program": "dft", "energy_above_hull_meV_per_atom": 17, "magnetic_order": "ferromagnetic", "kind_of_order_is_decided_in_this_method": false}, "notes_on_the_results": {"notes": ["Europium's couplings are weak, so they can be sensitive to the PAW data, to the U, and to the orbitals on which that acts, which here are orthogonalised pseudo-atomic ones.", "In this calculation it is an insulator, with a gap of 0.77 eV. That is judged on a k-mesh, between whose points so narrow a gap may close.", "All of one atom's couplings add up to: Eu −3.26 meV. The model fades them out between 7 and 14 Å, and each sum is of the faded ones, though the chief couplings are given whole.", "Cooled in UppASD, the model ends in a spiral or canted state, 4.3 meV per spin below this order. In that state the Eu–Eu pairs at 4.27 Å that are parallel in this order have a mean cosine of 0.00, and the Eu–Eu pairs at 6.04 Å that are parallel in this order have a mean cosine of −1.00.", "In a classical Monte Carlo (UppASD) the cooled state orders at 7.7 K, against 21 K in mean field. Since that state isn't the collinear order that was calculated, neither of its temperatures is given as a value. Couplings from small turns may not hold so far from the calculated order, so they suggest only that turning some spins would lower it.", "The response is on a k-mesh of 128 points, with a smearing of 0.05 eV.", "The remaining notes are on the crystal's structure and ground state.", "The magnetic order is undecided, since the lowest states are too close to rank with confidence.", "r²SCAN puts europium's filled 4f states too high, which often closes a gap, and then makes its magnetic order unreliable. In that functional the crystal's electrons nearly fill whole bands, so the real one may well be a semiconductor.", "r²SCAN+rVV10 can choose the wrong magnetic order in a metal."]}, "run_times": {"this_property": ["r²SCAN+U single point (7 atoms, 5×5×5 k-mesh, spin-polarised, light settings): 14 s on 4 vCPUs (Intel Xeon).", "r²SCAN+U single point with exchange couplings (7 atoms, 128 k-points, spin-polarised): 5.0 min on 4 vCPUs (Intel Xeon).", "UppASD, classical Heisenberg Monte Carlo temperature scan with the model's ground state (2 spins and 104 couplings per cell, supercells of some thousands of spins): 3.5 min on 2 vCPUs (AMD EPYC).", "Together these used 28 vCPU-minutes."]}}